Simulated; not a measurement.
{"material": "Er₃Si₅ on AlGaN₂(0001)", "family": "contacts to nitride semiconductors", "design": {"semiconductor": "AlGaN2", "face": "(0001)", "contact": "Er3Si5"}, "name": "Er₃Si₅ on AlGaN₂(0001)", "semiconductor": "AlGaN2", "semiconductor_face": "(0001)", "contact": "Er3Si5", "contact_structure": "AlB₂ type with ordered vacancies", "contact_space_group": "P-62m", "spin": "none, so any magnetic order is left out", "terminating_element": null, "segregated_element": null, "method": "Periodic cells of alternating semiconductor and contact, each with two interfaces and its own orientation of the contact, which takes the strain. The learned potential PET-MAD chose each cell's endings and arrangement. Our DFT code then relaxed all but the semiconductor's middle in r²SCAN (PAW, 480 eV). A barrier joins r²SCAN's Fermi level to the bulk's HSE06 band edges through the electrostatic potential in that middle, with spin–orbit coupling in the valence edge. It is the named face's, and the interface energy is the mean of that face's and the opposite one's. The interface energy is against the bulk semiconductor and the strained contact, whose strain energy is the learned potential's, at the chemical potentials given, which are in the middle of any range that is left free, and against the pure element for any added atoms. That with no reservoir has each cell at the potentials that favour it least, of those that the two crystals allow with the difference between the two mixed elements held as given. A relaxation has settled once its forces are under 0.12 eV/Å and the next step promises under 0.03 eV, or once they are under 0.35 eV/Å and two steps have gained under 0.03 eV.", "check_against_measurements": {"summary": "This method failed its comparison with measurements on such contacts. Against published electron barriers of 13 contacts on GaN and AlN, it was 1.16 eV off (root mean square), though studies of n-type and p-type layers differ by more than that among themselves. Within one study, the difference between two contacts was 1.00 eV off, which is worse than the 0.42 eV of predicting none. AlGaN₂, BN, most compounds and interface energies are unchecked. That comparison came before the search was made to favour stoichiometric faces, and a rerun of most of its cases was still worse than predicting none. The calculated gaps of GaN and AlN are 3.15 and 5.61 eV, against a measured 3.43 (Liu et al., MRS Proceedings) and 6.02 (Physical Review B 82, 075208, 2010). So these values are this method's, and aren't known to be a real contact's.", "properties": {}}, "known_limit": "Where our DFT code holds a lanthanide's 4f shell in the core, it uses pslibrary's PAW files with an added f projector. That projector was set by agreement with VASP, so a repeat in VASP isn't wholly independent.", "notes": ["with one cell, the barrier is that of the arrangement found, and another search could give a different one", "across this face the ordered alloy is a stack of pure planes, and each face is tried with only three of its four endings, so which parent compound's layer the contact meets, and a surplus of up to a plane, needn't be a preference", "on this polar face the barrier is rough, as the potential's slope in the semiconductor's middle is followed in a straight line to the face", "the 4f electrons of Er are held in the core, as for a trivalent atom", "every interface is clean and at 0 K; the search lets the outer 3 to 4 Å of each crystal mix, which for a reactive metal can take up most or all of the contact, as that may be only 11 Å thick", "the search is short and can miss the lowest arrangement, and the barriers have no image lowering or band bending", "the k-mesh is shifted to leave out the zone's centre, so states at a band's very edge aren't sampled; a negative barrier means that the Fermi level lies in the band, and its size is rough", "VASP supplied the band edges' small steps from the k-mesh to the true extrema, and the spin–orbit shift", "the learned potential was given Y in place of Er", "the two mixed elements' chemical potentials differ as the energies of formation of AlN and GaN do, or as nearly as the contact allows", "in choosing the cells, any more or less N than a stoichiometric face has was priced at whichever end of the semiconductor's range of chemical potentials favours it least", "AlGaN₂ is an ordered crystal, which stands for the alloy with equal parts", "the search could add or remove outer atoms, so the element that meets the contact needn't be the one that usually ends this face"], "electron_barrier_eV": 1.29, "hole_barrier_eV": 2.89, "hse06_band_gap_eV": 4.18, "interface_energy_J_per_m2": 0.46, "interface_energy_with_no_reservoir_J_per_m2": 1.42, "values_are": "means over the cells", "cells_without_a_result": 0, "barrier_standard_error_eV": 0.27, "barrier_standard_error_is": "from the 0.27 eV by which such a contact's cells usually scatter", "chemical_potentials_against_the_elements_eV": {"Al": -2.6, "Ga": -0.65, "N": -0.65, "Er": -0.93, "Si": -0.56}, "cells": [{"contact_face": "(0001)", "contact_strains_percent": [-3.6, -3.6], "area_angstrom2": 34.3, "formula": "Al16Er12Ga16N34Si15", "electron_barrier_eV": 1.29, "hole_barrier_eV": 2.89, "interface_energy_J_per_m2": 0.46, "rough_electron_barrier_at_the_opposite_face_eV": 0.77, "k_mesh": [6, 6, 1], "largest_force_eV_per_angstrom": 0.183, "relaxation_settled": true, "thickest_mixed_layer_angstrom": 0.0, "contact_atoms": 27, "contact_atoms_over_3.6_angstrom_from_the_semiconductors": 21, "structure_from_the_learned_potential": {"lattice_angstrom": [[6.291, 0.0, 0.0], [-3.145, 5.448, 0.0], [-1.28, -1.176, 36.373]], "species": ["Si", "Si", "Si", "Si", "Si", "Er", "Er", "Er", "N", "N", "N", "N", "Ga", "Ga", "Ga", "Ga", "N", "N", "N", "N", "Al", "Al", "Al", "Al", "N", "N", "N", "N", "Ga", "Ga", "Ga", "Ga", "N", "N", "N", "N", "Al", "Al", "Al", "Al", "N", "N", "N", "N", "Ga", "Ga", "Ga", "Ga", "N", "N", "N", "N", "Al", "Al", "Al", "Al", "N", "N", "N", "N", "Ga", "Ga", "Ga", "Ga", "Al", "N", "N", "Al", "N", "Al", "N", "Al", "N", "N", "Er", "Er", "Er", "Si", "Si", "Si", "Si", "Si", "Er", "Er", "Er", "Si", "Si", "Si", "Si", "Si", "Er", "Er", "Er"], "cartesian_positions_angstrom": [[-1.558, 2.773, -14.69], [1.584, 4.594, -14.631], [-0.007, 0.962, -14.612], [2.382, 2.343, -14.612], [-0.76, 5.024, -14.62], [0.426, 2.929, -12.532], [3.611, 4.426, -12.553], [3.867, 0.976, -12.534], [4.717, 2.724, -10.757], [3.146, 5.434, -10.552], [3.156, 0.005, -10.571], [1.559, 2.731, -10.552], [-1.527, 4.539, -9.837], [3.119, 1.854, -9.834], [-0.02, 1.776, -9.839], [1.574, 4.542, -9.833], [-1.566, 4.532, -7.914], [3.15, 1.824, -7.912], [-0.009, 1.815, -7.914], [1.573, 4.54, -7.903], [3.151, 0.001, -7.307], [1.567, 2.728, -7.309], [3.145, 5.443, -7.309], [4.719, 2.724, -7.297], [0.001, 0.001, -5.438], [-1.574, 2.725, -5.431], [3.143, 0.003, -5.437], [1.57, 2.723, -5.439], [1.572, 4.541, -4.751], [3.143, 1.818, -4.748], [-1.572, 4.542, -4.748], [-0.0, 1.816, -4.748], [1.573, 4.54, -2.798], [3.145, 1.816, -2.798], [-1.573, 4.54, -2.798], [0.0, 1.816, -2.798], [0.0, 0.0, -2.226], [-1.573, 2.724, -2.226], [3.145, 0.0, -2.226], [1.573, 2.724, -2.226], [0.0, 0.0, -0.334], [-1.573, 2.724, -0.334], [3.145, 0.0, -0.334], [1.573, 2.724, -0.334], [1.573, 4.54, 0.334], [3.145, 1.816, 0.334], [-1.573, 4.54, 0.334], [0.0, 1.816, 0.334], [1.573, 4.54, 2.3], [3.145, 1.816, 2.3], [-1.573, 4.54, 2.3], [0.0, 1.816, 2.3], [0.0, 0.0, 2.872], [-1.573, 2.724, 2.872], [3.145, 0.0, 2.872], [1.573, 2.724, 2.872], [0.004, -0.003, 4.787], [-1.575, 2.727, 4.766], [3.147, 0.006, 4.77], [1.568, 2.718, 4.79], [1.572, 4.538, 5.401], [3.142, 1.826, 5.524], [-1.561, 4.537, 5.397], [-0.012, 1.813, 5.414], [3.13, 0.379, 7.722], [-1.518, 4.52, 7.438], [1.513, 4.653, 7.386], [4.351, 2.588, 7.795], [-0.185, 1.788, 7.417], [-3.143, 5.423, 8.048], [3.479, 1.586, 9.263], [0.636, 3.244, 8.152], [-2.92, 5.256, 9.883], [0.323, 3.42, 9.918], [-0.785, 5.253, 10.738], [-0.79, 1.602, 10.774], [2.413, 3.412, 10.789], [3.442, 1.594, 13.061], [-2.011, 3.819, 13.078], [1.103, 1.202, 13.083], [1.812, 5.222, 13.101], [0.303, 3.416, 13.166], [2.344, 3.308, 15.282], [-0.813, 1.701, 15.282], [-0.631, 5.238, 15.281], [3.451, 1.598, 17.431], [0.302, 3.418, 17.428], [-2.038, 3.836, 17.427], [1.109, 1.182, 17.427], [1.841, 5.231, 17.429], [2.342, 3.324, 19.588], [-0.794, 1.696, 19.588], [-0.64, 5.229, 19.588]]}, "structure_relaxed_in_r2scan": {"lattice_angstrom": [[6.291, 0.0, 0.0], [-3.145, 5.448, 0.0], [-1.451, -1.035, 36.06]], "species": ["Si", "Si", "Si", "Si", "Si", "Er", "Er", "Er", "N", "N", "N", "N", "Ga", "Ga", "Ga", "Ga", "N", "N", "N", "N", "Al", "Al", "Al", "Al", "N", "N", "N", "N", "Ga", "Ga", "Ga", "Ga", "N", "N", "N", "N", "Al", "Al", "Al", "Al", "N", "N", "N", "N", "Ga", "Ga", "Ga", "Ga", "N", "N", "N", "N", "Al", "Al", "Al", "Al", "N", "N", "N", "N", "Ga", "Ga", "Ga", "Ga", "Al", "N", "N", "Al", "N", "Al", "N", "Al", "N", "N", "Er", "Er", "Er", "Si", "Si", "Si", "Si", "Si", "Er", "Er", "Er", "Si", "Si", "Si", "Si", "Si", "Er", "Er", "Er"], "cartesian_positions_angstrom": [[-1.557, 2.752, -14.593], [1.586, 4.574, -14.557], [-0.001, 0.938, -14.527], [2.386, 2.323, -14.528], [-0.768, 5.006, -14.535], [0.408, 2.968, -12.526], [3.566, 4.352, -12.537], [3.928, 0.946, -12.526], [4.718, 2.724, -10.704], [3.153, 5.416, -10.519], [3.172, 0.022, -10.527], [1.54, 2.735, -10.517], [-1.523, 4.545, -9.846], [3.115, 1.856, -9.846], [-0.02, 1.772, -9.848], [1.574, 4.542, -9.83], [-1.562, 4.532, -7.89], [3.147, 1.828, -7.89], [-0.012, 1.811, -7.889], [1.573, 4.54, -7.867], [3.152, 0.005, -7.316], [1.565, 2.727, -7.318], [3.147, 5.441, -7.317], [4.718, 2.724, -7.305], [0.004, -0.001, -5.425], [-1.573, 2.724, -5.419], [3.145, 0.004, -5.425], [1.57, 2.722, -5.426], [1.573, 4.54, -4.761], [3.143, 1.817, -4.756], [-1.571, 4.541, -4.756], [0.0, 1.814, -4.756], [1.573, 4.54, -2.798], [3.145, 1.816, -2.798], [-1.573, 4.54, -2.798], [0.0, 1.816, -2.798], [0.0, 0.0, -2.226], [-1.573, 2.724, -2.226], [3.145, 0.0, -2.226], [1.573, 2.724, -2.226], [0.0, 0.0, -0.334], [-1.573, 2.724, -0.334], [3.145, 0.0, -0.334], [1.573, 2.724, -0.334], [1.573, 4.54, 0.334], [3.145, 1.816, 0.334], [-1.573, 4.54, 0.334], [0.0, 1.816, 0.334], [1.573, 4.54, 2.3], [3.145, 1.816, 2.3], [-1.573, 4.54, 2.3], [0.0, 1.816, 2.3], [0.0, 0.0, 2.872], [-1.573, 2.724, 2.872], [3.145, 0.0, 2.872], [1.573, 2.724, 2.872], [0.005, -0.004, 4.724], [-1.586, 2.72, 4.775], [3.154, 0.018, 4.776], [1.58, 2.71, 4.776], [1.592, 4.541, 5.402], [3.145, 1.822, 5.52], [-1.576, 4.551, 5.401], [-0.009, 1.793, 5.408], [3.193, -0.138, 7.961], [-1.576, 4.577, 7.336], [1.624, 4.535, 7.333], [4.838, 2.831, 7.991], [-0.034, 1.759, 7.345], [-3.13, 5.423, 8.014], [3.139, 1.829, 7.631], [1.383, 2.787, 8.01], [-3.063, 5.352, 9.88], [0.031, 3.601, 9.422], [-1.023, 5.179, 10.906], [-0.756, 1.717, 10.925], [2.163, 3.676, 10.965], [3.281, 1.71, 12.942], [-2.209, 3.922, 13.124], [0.964, 1.318, 13.11], [1.663, 5.37, 13.133], [0.135, 3.541, 13.06], [2.147, 3.385, 15.178], [-1.003, 1.862, 15.181], [-0.751, 5.36, 15.179], [3.279, 1.724, 17.293], [0.128, 3.536, 17.292], [-2.218, 3.976, 17.292], [0.935, 1.295, 17.295], [1.673, 5.35, 17.3], [2.152, 3.406, 19.419], [-0.988, 1.849, 19.426], [-0.766, 5.35, 19.423]]}}], "notes_on_the_results": {"notes": ["the search could add or remove atoms at the chemical potentials given, as if from a reservoir, and the interface energy includes what that gained; had the two crystals been their only source, with pure elements left over or the alloy's proportions shifted, the same cells would give 1.42 J/m², or less if those elements reacted in turn"]}, "run_times": ["structure search with the learned potential PET-MAD (93 atoms): 495 s on 16 vCPUs (AMD EPYC).", "r²SCAN relaxation in our DFT code (93 atoms): 310 s on 16 vCPUs (AMD EPYC).", "r²SCAN single point in our DFT code (93 atoms): 200 s on 16 vCPUs (AMD EPYC)."]}